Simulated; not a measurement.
{"formula": "Ba2PdPtBi4", "space_group": "Amm2", "property": "Bader charges", "method": {"name": "r²SCAN+rVV10, with Bader's analysis of the density", "program": "our DFT code", "known_error": "In our tests on over 100 crystals, our DFT code's and VASP's mean charges of an element differed by 0.01 e in the median, and by about 0.3 e at most, in perchlorates, where our DFT code's match a calculation with all the electrons."}, "notes": ["Sites are numbered by element in the order of the structure's list, and are given only where an element's atoms differ by 0.05 e or more.", "A Bader charge is not an oxidation state: in a salt it's usually smaller, and in an alloy it also counts how the atoms share the space.", "Our own script averages the atoms' charges, and gives any maximum of the density on a bond between two like atoms of a non-metal or metalloid to those atoms.", "Electrons between the atoms, as in an electride, count as an atom's unless the density has a maximum there.", "The values leave out spin–orbit coupling."], "values": {"mean_charges_e": {"Ba": 1.29, "Pd": -0.67, "Pt": -1.01, "Bi": -0.23}, "charges_of_unlike_sites_e": {"Bi1": 0.11, "Bi2": -0.61, "Bi3": -0.5, "Bi4": 0.1}, "mean_basin_volumes_Å3": {"Ba": 29.1, "Pd": 23.6, "Pt": 27.1, "Bi": 33.8}}, "structure": {"cell": {"a": 5.131, "b": 4.996, "c": 19.051}, "sites": [["Ba", "2a", 0, 0, 0], ["Ba", "2b", 0.5, 0, 0.2148], ["Pd", "2a", 0, 0, 0.7951], ["Pt", "2b", 0.5, 0, 0.4198], ["Bi", "2a", 0, 0, 0.3593], ["Bi", "2a", 0, 0, 0.6525], ["Bi", "2b", 0.5, 0, 0.5629], ["Bi", "2b", 0.5, 0, 0.8556]], "relaxed_in": "r²SCAN+rVV10", "starting_structure": "a calculated one from the Open Quantum Materials Database"}, "ground_state": {"method": "r²SCAN+rVV10", "program": "our DFT code", "energy_above_hull_meV_per_atom": 2, "magnetic_order": "none"}, "run_times": {"this_property": ["Our DFT code, r²SCAN+rVV10 single point with Bader charges (8 atoms, 384 k-points): 23 s on 16 vCPUs (AMD EPYC)."]}}